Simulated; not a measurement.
{"formula": "Ba2MgTeO6", "space_group": "Fm-3m", "property": "quasiparticle band gap", "method": {"name": "G₀W₀ from r²SCAN, without phonons or spin–orbit coupling, but for the values that name the coupling", "program": "dft", "known_error": "In our tests on 25 oxides such as SnO₂, CaO and LaAlO₃, G₀W₀ from r²SCAN missed 12 measured band gaps by 0.4 eV on average, either way, and lay 0.3 above 13 edges of absorption."}, "notes": ["For the gap with spin–orbit coupling, each band edge is moved as the coupling moves it in r²SCAN.", "Excitons absorb light below this gap: by some tens of meV in a covalent semiconductor, by up to several tenths of an eV in an oxide, and by 1 to 4 eV where molecular ions or separate groups, such as NO₂⁻ or VO₄³⁻, hold them.", "The DFT code gives the quasiparticle levels, and our own scripts extrapolate them in plane waves and k-points and interpolate them onto a denser mesh of k-points.", "Coordinates of k are in the reciprocal axes of the conventional cell."], "caution": "Some of these results are doubtful; see the notes after them.", "values": {"band_gap_eV": 4.74, "gap_type": "direct, or nearly so", "valence_top_at": "Γ", "conduction_bottom_at": "Γ", "least_direct_gap_eV": 4.74, "numerical_error_eV": 0.06, "quasiparticle_weight_at_valence_top": 0.78, "quasiparticle_weight_at_conduction_bottom": 0.84, "gap_between_the_same_states_in_r²SCAN_eV": 2.91, "gap_between_the_same_states_with_bare_exchange_eV": 12.4, "band_gap_with_spin_orbit_eV": 4.74, "least_direct_gap_with_spin_orbit_eV": 4.74}, "structure": {"cell": {"a": 8.138}, "sites": [["Ba", "8c", 0.25, 0.25, 0.25], ["Mg", "4a", 0, 0, 0], ["Te", "4b", 0.5, 0.5, 0.5], ["O", "24e", 0.2617, 0, 0]], "relaxed_in": "r²SCAN", "starting_structure": "a calculated one from the Materials Cloud three-dimensional crystals database, as copied in the data set Massive Atomic Diversity"}, "ground_state": {"method": "r²SCAN", "program": "dft", "energy_above_hull_meV_per_atom": 0, "band_gap_eV": 2.91, "band_gap_with_spin_orbit_eV": 2.91, "magnetic_order": "none"}, "notes_on_the_results": {"notes": ["Other k-points, in another valley or along a flat band, lie so near an edge in energy that whether the gap is direct is too close to tell. Taken at face value, the valence band is 0.03 eV lower at a point near k = (0.5, 0, 0) than at Γ.", "On 64 k-points, with the screening and the empty bands cut off at 100 eV, G₀W₀'s gap is an unconverged 4.48 eV. Extrapolating the mesh, from 16 and 64 points, changes that by −0.01 eV. Extrapolating the basis, by runs with harder PAW files and cutoffs of up to 400 eV on a coarser mesh, and by a remainder that is fitted to higher cutoffs in small cells, changes it by +0.26 eV. The numerical error is about ±0.06 eV, mostly from the basis.", "Spin–orbit coupling changes r²SCAN's gap by under 0.02 eV."]}, "run_times": {"this_property": ["G₀W₀@r²SCAN quasiparticle energies with their ground state, 5 runs (10 atoms): from 7 s (4 k-points, 347 bands, 100 eV screening cutoff) to 41 s (4 k-points, 1,324 bands, 260 eV screening cutoff) on 4 vCPUs (AMD EPYC), summing to 95 s.", "G₀W₀@r²SCAN quasiparticle energies with their ground state (10 atoms, 4 k-points, 2,488 bands, 400 eV screening cutoff): 34 s on 16 vCPUs (AMD EPYC).", "r²SCAN single point with band energies (10 atoms, 4×4×4 k-mesh, bands at 4 k-points): 6 s on 4 vCPUs (AMD EPYC).", "r²SCAN+SOC single point with band energies (10 atoms, 4×4×4 k-mesh, with a search for the band edges over many further k-points): 6 s on 16 vCPUs (AMD EPYC).", "Together these used 17 vCPU-minutes."]}}